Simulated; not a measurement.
{"title": "First ligand exchange, on hydroxylated MgO(111), with 13.1 bridging OH per nm²: Si₂Cl₆ binds at O–H and loses Cl as HCl", "sort": "first ligand exchange", "process": "Steps of this sort occur in a precursor's half-cycle of atomic layer deposition. These molecules and this surface are one of many combinations that were calculated for comparison, and need not be a working process.", "equation": "O–H* + Si₂Cl₆ → O–Si(SiCl₃)Cl₂* + HCl", "notation": "A star marks what is bound to the surface. SiCl₃ is trichlorosilyl.", "surface": "hydroxylated MgO(111), with 13.1 bridging OH per nm²", "molecules": ["Si₂Cl₆, hexachlorodisilane (HCDS)", "HCl, hydrogen chloride"], "series": [{"series": "on several surfaces: Si₂Cl₆ binds at X–H and loses Cl as HCl", "what_changes": "the surface", "here": "hydroxylated MgO(111), with 13.1 bridging OH per nm²"}], "method": {"slab": "The slab was cut from the bulk crystal, with 3 layers of Mg, of which the lowest is held. Both its outer planes are of OH. The cell has r²SCAN+rVV10's own lattice constants. For this record DFT relaxed all but the 36 held atoms of the slab's 108 (Mg₃₆H₂₄O₄₈), in a periodic cell of 10.28 by 10.28 Å at 120° (0.91 nm²) that is 27.5 Å high. Any DFT that went into making the slab beforehand, as for its lattice constants, was done in our DFT code, another plane-wave PAW code.", "dft": "Plane-wave PAW DFT in VASP 6.6.1, with a cutoff of 500 eV, the Γ point alone, Gaussian smearing of 0.01 eV and a dipole correction. Each gas is one molecule in a box, at the same cutoff. The PAW datasets are VASP's Cl_h, H_GW, Mg, O_GW_new and Si, whose projectors are applied in real space on slabs. Structures were converged on r²SCAN+rVV10's own forces, to 0.03 eV/Å unless a doubt says otherwise, by our optimiser, in which a learned potential only chooses the next point. Each energy is then a single point from a fresh start, with its total moment held at a whole number. Where a closed shell on a slab had orbitals that polarise easily, or a narrow gap, a start with opposed moments was tried too, and a triplet if that won, if the gap was narrow or, in r²SCAN+rVV10, if one atom had filled and empty levels close together. A molecule with a small gap was tried at other total moments. Other methods began from r²SCAN+rVV10's moments, and on a slab kept an open shell's total. The lowest state is given, and that search can miss a lower one. The values in HSE06-D3(BJ), rev-vdW-DF2 and RPBE are such single points on r²SCAN+rVV10's structures, and not those methods' own minima or saddles. RPBE has no dispersion term, so can put a state that dispersion binds, as it does a large adsorbed molecule, far too high. Short launches in RPBE start each run, seed its spins, and print the charges of r²SCAN+rVV10's orbitals, which they then hold still. Their energies and forces, of which VASP can warn, aren't used.", "search": "Paths were searched with the potential PET-MAD (PET-MAD-S 1.6, learned from r²SCAN without spin), with D3(BJ) added. From 6 choices of reacting atoms it relaxed 222 poses with the bonds half made, tried to climb from 35 of them to saddles, and drove the bonds from 20 other starts, and found 34 paths, repeats included. The choices were of these sorts: at an OH bonded to three Mg, with that group's own hydrogen; at an OH bonded to three Mg, with the proton of a neighbour, an OH bonded to three Mg. A second learned potential made 143 further searches for saddles and relaxed 200 poses of the adsorbed gas. 8 of the lowest paths were then tried in DFT. The record gives one that runs downhill from the gas if there is one, and otherwise the lowest, preferring those without side reactions. Each saddle has a negative curvature in DFT, and was followed down on both sides. A lower path, or another reaction altogether, may exist. Any barrier between the gas and the path's start wasn't searched for in DFT.", "zero_point_terms": "They are harmonic, from the vibrations of 17 atoms at and around the reacting bonds, with all the others held. Each is for r²SCAN+rVV10's own states, and needn't suit a method whose value is between others. DFT's are from central differences of 0.03 Å, which soften the turning of an X–H, so that a free H₂'s or HF's reads up to about 200i cm⁻¹. "}, "known_errors": ["This sort of step missed our check against measurements. Against 4 measured apparent activation energies, of silanes with silica's OH and of water with Al–CH₃, with zero-point terms added, r²SCAN+rVV10 was off by 0.27 eV on average (31% of their mean size), and too low in 2. On the same structures the error was 0.26 eV (30%) in HSE06-D3(BJ), 0.28 eV (33%) in rev-vdW-DF2, 0.48 eV (56%) in RPBE. Of 5 differences over 0.3 eV between those cases, r²SCAN+rVV10 had the right sign in 3, and was off by 0.45 eV (55%) on average. One reference was measured in supercritical CO₂, and one is our slope through two measured rates. No barrier of a metal precursor, or on a nitride, was checked. As a rough test of energies, one molecule's ligand exchanges in r²SCAN+rVV10 released this share of a whole cycle's measured heat, which includes the film's condensation: 72% for Al₂O₃. These checks, and any counts of repeated searches, are from calculations in our DFT code, another code. On our DFT code's structures for 81 cases, VASP's barriers and energies differed from that code's by a mean 0.016 eV in r²SCAN+rVV10 (1.4% of their mean size), by 0.009 eV or less in HSE06-D3(BJ) and RPBE (under 1%), and by 0.031 eV in rev-vdW-DF2 (3%). In the 38 quickest of 64 cases that were repeated whole, r²SCAN+rVV10's values differed by a median 0.013 eV (1%). But three of those searches ended with another path or site, and had values up to fourfold, or 1.5 eV, apart.", "In 97 random steps of this kind, searched with one potential, a second search with twice the tries found a path more than 0.1 eV lower, or one with no barrier, in 16, where barriers averaged 0.9 eV. Three slower ones hadn't ended, and neither search can find a mechanism that wasn't among its routes.", "In our DFT code, a finer k-mesh moved barriers and reaction energies by under 0.01 eV on average (under 1%), and by 0.17 eV at most.", "Energies are electronic ones, extrapolated to no smearing, with no zero-point, thermal or entropy terms and no spin–orbit coupling. They hold for this slab and coverage, and the slab's size wasn't varied for this case."], "reacting_bonds": {"site_and_mechanism": "at an OH bonded to three Mg, with the proton of a neighbour, an OH bonded to three Mg", "bonds_to_form": ["H106–Cl115", "Si109–O91"], "bonds_to_break": ["O94–H106", "Si109–Cl115"], "pairs_that_the_search_drew_together": ["H103–O94"], "bonds_free_to_break_or_stay": ["O91–H103"]}, "outcome": "Three saddles were found on the path. The path's largest rise is from intermediate 3 to the products apart.", "values": [{"quantity": "barrier", "definition": "The energy of saddle 1 less that of the path's start. It's the path's largest rise from a minimum to a later saddle.", "eV": {"r²SCAN+rVV10": 0.48, "HSE06-D3(BJ)": 0.43, "rev-vdW-DF2": 0.43, "RPBE": 0.91}, "agreement": "The slab's 3 methods with dispersion span 0.05 eV, or 10% of r²SCAN+rVV10's value.", "zero_point_term_to_add_eV": {"r²SCAN+rVV10": 0.01}}, {"quantity": "saddle's energy from the gas", "definition": "The energy of saddle 1 less that of the reactants apart. It's negative where the saddle lies below the gas's level.", "eV": {"r²SCAN+rVV10": 0.08, "HSE06-D3(BJ)": -0.19, "rev-vdW-DF2": 0.09, "RPBE": 1.16}, "agreement": "The slab's 3 methods with dispersion disagree on the sign, and span 0.28 eV. RPBE, without dispersion, has the same sign as r²SCAN+rVV10.", "zero_point_term_to_add_eV": {"r²SCAN+rVV10": 0.01}}, {"quantity": "reverse barrier, out of an earlier well", "definition": "The energy of saddle 1 less that of intermediate 3. It's the largest such rise on the way back from the path's end. Intermediate 3 comes before the step's own change is complete, and from the path's end back to it the largest rise is only 0.02 eV in r²SCAN+rVV10.", "eV": {"r²SCAN+rVV10": 1.91, "HSE06-D3(BJ)": 2.07, "rev-vdW-DF2": 1.81, "RPBE": 1.13}, "agreement": "The slab's 3 methods with dispersion span 0.26 eV, or 14% of r²SCAN+rVV10's value.", "zero_point_term_to_add_eV": {"r²SCAN+rVV10": 0.0}}, {"quantity": "largest rise", "definition": "Each method's own largest rise from one state to a later one, between the reactants and the products, among the states that it calculated. In r²SCAN+rVV10 it's from intermediate 3 to the products apart.", "eV": {"r²SCAN+rVV10": 0.63, "HSE06-D3(BJ)": 0.68, "rev-vdW-DF2": 0.58, "RPBE": 1.16}, "agreement": "The slab's 3 methods with dispersion span 0.10 eV, or 16% of r²SCAN+rVV10's value.", "zero_point_term_to_add_eV": {"r²SCAN+rVV10": -0.1}}, {"quantity": "adsorption energy", "definition": "The energy of intermediate 2 less that of the reactants apart. It's negative where the gas binds. In that state O91–Si109 formed already, though none of the step's bonds has parted. The value includes a change of the surface's own, in which Mg77–O91, Mg79–O91 and Mg80–O91 parted. But that state lies past the path's highest saddle, so it isn't the one in which the gas first binds. Only places near the reacting sites were searched.", "eV": {"r²SCAN+rVV10": -1.13, "HSE06-D3(BJ)": -1.58, "rev-vdW-DF2": -1.12, "RPBE": 0.36}, "agreement": "The slab's 3 methods with dispersion agree on the sign, and span 0.46 eV, or 41% of r²SCAN+rVV10's value. RPBE, without dispersion, has the opposite sign to r²SCAN+rVV10.", "zero_point_term_to_add_eV": {"r²SCAN+rVV10": 0.04}}, {"quantity": "reaction energy", "definition": "The energy of the products apart less that of the reactants apart. It's negative where the step releases energy. The surface after was relaxed from this path's end, and may not be in its lowest form.", "eV": {"r²SCAN+rVV10": -1.2, "HSE06-D3(BJ)": -1.58, "rev-vdW-DF2": -1.14, "RPBE": 0.04}, "agreement": "The slab's 3 methods with dispersion agree on the sign, and span 0.44 eV, or 37% of r²SCAN+rVV10's value. RPBE, without dispersion, has the opposite sign to r²SCAN+rVV10.", "zero_point_term_to_add_eV": {"r²SCAN+rVV10": -0.09}}, {"quantity": "reaction energy before anything leaves", "definition": "The energy of the path's end less that of the reactants apart.", "eV": {"r²SCAN+rVV10": -1.47, "HSE06-D3(BJ)": -1.89, "rev-vdW-DF2": -1.39, "RPBE": 0.14}, "agreement": "The slab's 3 methods with dispersion agree on the sign, and span 0.50 eV, or 34% of r²SCAN+rVV10's value. RPBE, without dispersion, has the opposite sign to r²SCAN+rVV10.", "zero_point_term_to_add_eV": {"r²SCAN+rVV10": -0.07}}, {"quantity": "desorption energy of what leaves", "definition": "The energy of the products apart less that of the path's end. It includes the surface's relaxation afterwards, and no barrier to it was searched for.", "eV": {"r²SCAN+rVV10": 0.27, "HSE06-D3(BJ)": 0.31, "rev-vdW-DF2": 0.25, "RPBE": -0.09}, "agreement": "The slab's 3 methods with dispersion agree on the sign, and span 0.06 eV, or 22% of r²SCAN+rVV10's value. RPBE, without dispersion, has the opposite sign to r²SCAN+rVV10.", "zero_point_term_to_add_eV": {"r²SCAN+rVV10": -0.02}}], "rate_constants": {"about": "log₁₀ of rates in s⁻¹ over one saddle at one site, by harmonic transition-state theory. Each takes its method's energies, and r²SCAN+rVV10's quantum vibrations of the atoms that the zero-point terms cover, with those under 50 cm⁻¹ raised to that. The spread is that of the methods with dispersion. It isn't the whole error, since tunnelling, other paths, anharmonic motion and the other atoms' entropy are left out. None is given where a barrier is too low for the theory, or from a molecule that the method binds by under 3kT. They haven't been checked against measurements, and aren't rates of growth or etching.", "tables": [{"of": "From the gas over saddle 1. It's for a free site and an ideal gas at 1 Torr, and holds while adsorbed molecules mostly desorb again. None is given where they would mostly fill the site.", "rates": [{"celsius": 200, "log10_per_second": {"r²SCAN+rVV10": -1.5, "HSE06-D3(BJ)": null, "rev-vdW-DF2": -1.6, "RPBE": -13.0}}, {"celsius": 300, "log10_per_second": {"r²SCAN+rVV10": -1.2, "HSE06-D3(BJ)": null, "rev-vdW-DF2": -1.3, "RPBE": -10.7}}, {"celsius": 400, "log10_per_second": {"r²SCAN+rVV10": -1.0, "HSE06-D3(BJ)": 1.0, "rev-vdW-DF2": -1.1, "RPBE": -9.1}, "spread_in_decades": 2.1}]}, {"of": "From the path's start over saddle 1. The molecule can desorb instead, so this doesn't rank gases by how readily they react. Another stretch of the step rises by more than this barrier, so the whole step can be slower.", "rates": [{"celsius": 100, "log10_per_second": {"r²SCAN+rVV10": 5.5, "HSE06-D3(BJ)": 6.1, "rev-vdW-DF2": 6.1, "RPBE": null}, "spread_in_decades": 0.6}, {"celsius": 200, "log10_per_second": {"r²SCAN+rVV10": 6.8, "HSE06-D3(BJ)": 7.3, "rev-vdW-DF2": 7.3, "RPBE": null}, "spread_in_decades": 0.5}, {"celsius": 300, "log10_per_second": {"r²SCAN+rVV10": 7.7, "HSE06-D3(BJ)": 8.1, "rev-vdW-DF2": 8.1, "RPBE": null}, "spread_in_decades": 0.4}, {"celsius": 400, "log10_per_second": {"r²SCAN+rVV10": 8.3, "HSE06-D3(BJ)": 8.7, "rev-vdW-DF2": 8.7, "RPBE": null}, "spread_in_decades": 0.4}]}, {"of": "Backwards from intermediate 3 over saddle 1.", "rates": [{"celsius": 100, "log10_per_second": {"r²SCAN+rVV10": -12.7, "HSE06-D3(BJ)": -14.9, "rev-vdW-DF2": -11.4, "RPBE": null}, "spread_in_decades": 3.5}, {"celsius": 200, "log10_per_second": {"r²SCAN+rVV10": -7.1, "HSE06-D3(BJ)": -8.9, "rev-vdW-DF2": -6.1, "RPBE": null}, "spread_in_decades": 2.8}, {"celsius": 300, "log10_per_second": {"r²SCAN+rVV10": -3.5, "HSE06-D3(BJ)": -4.9, "rev-vdW-DF2": -2.6, "RPBE": null}, "spread_in_decades": 2.3}, {"celsius": 400, "log10_per_second": {"r²SCAN+rVV10": -0.9, "HSE06-D3(BJ)": -2.2, "rev-vdW-DF2": -0.2, "RPBE": null}, "spread_in_decades": 2.0}]}]}, "notes": ["Where two minima follow each other on the path, the saddle between them wasn't located. They can differ in conformation or in bonding.", "A separate search over sites and conformers found no product of this equation alone that lies more than 0.05 eV below this path's.", "HSE06-D3(BJ)'s exact exchange is on VASP's coarser grid (PRECFOCK = Fast). "], "states": {"about": "All of these are r²SCAN+rVV10's, unless a key names another method. An atom's number is its place in the cell, and a bonded neighbour is any atom within about 1.3 times the sum of the covalent radii, which at a saddle can be a mere contact. Energies count from the surface before the step, with any arriving gas far away. An imaginary wavenumber is from DFT's curvature along a direction that the optimiser's model gave, so its size is roughly a lower limit. Stiff vibrations are the harmonic ones above 1300 cm⁻¹, of the atoms around the reacting bonds alone. A slab's gap and edges are those of the whole thin slab at its k-points, surface states and underside included, so they aren't the material's own. Where a molecule has no bound empty level, its LUMO is a state of its box. The dipole is the whole cell's, and is positive where its positive end is on top. Bader's charges are from VASP's smooth valence density, in basins that critic2 found, and in tests lay up to 0.23 e from those of our DFT code (about 6% of Si's, and 10% of H's). Bader's charges are left out where their basins were doubtful, and on a slab with covalent bonds between like atoms, where their signs can mislead. Hirshfeld's are on another scale, and are usually several times smaller. ", "in_order": [{"state": "the surface before the step", "is": "a minimum", "lengths_Å": {"O94–H106": 0.95, "H103–O94": 3.12, "O91–H103": 0.95}, "stiff_vibrations_per_cm": [3909, 3910], "bonded_neighbours_Å": {"O91": "H103 0.95, Mg80 2.01, Mg79 2.01, Mg77 2.01", "O94": "H106 0.95, Mg82 2.01, Mg83 2.01, Mg79 2.01", "H103": "O91 0.95", "H106": "O94 0.95"}, "bader_charges_e": {"O91": -1.46, "O94": -1.46, "H103": 0.61, "H106": 0.61}, "hirshfeld_charges_e": {"O91": -0.31, "O94": -0.31, "H103": 0.14, "H106": 0.14}, "gap_eV": {"r²SCAN+rVV10": 3.23, "HSE06-D3(BJ)": 3.84}, "band_edges_from_the_vacuum_eV": {"r²SCAN+rVV10": {"highest_filled": -3.81, "lowest_empty": -0.59}, "HSE06-D3(BJ)": {"highest_filled": -4.51, "lowest_empty": -0.67}}, "dipole_e_Å": 0.02}, {"state": "the arriving gas", "is": "a molecule of Si₂Cl₆", "lengths_Å": {"Si109–Cl115": 2.03}, "bonded_neighbours_Å": {"Si109": "Cl116 2.03, Cl114 2.03, Cl115 2.03, Si111 2.33", "Cl115": "Si109 2.03"}, "hirshfeld_charges_e": {"Si109": 0.26, "Cl115": -0.09}, "homo_lumo_gap_eV": {"r²SCAN+rVV10": 6.09, "HSE06-D3(BJ)": 6.83}}, {"state": "the path's start", "is": "a minimum", "energy_eV": -0.4, "lengths_Å": {"H106–Cl115": 3.17, "Si109–O91": 4.0, "O94–H106": 0.95, "Si109–Cl115": 2.03, "H103–O94": 3.02, "O91–H103": 0.95}, "stiff_vibrations_per_cm": [3905, 3930], "bonded_neighbours_Å": {"O91": "H103 0.95, Mg80 2.01, Mg77 2.01, Mg79 2.02", "O94": "H106 0.95, Mg83 2.01, Mg82 2.02, Mg79 2.02", "H103": "O91 0.95", "H106": "O94 0.95", "Si109": "Cl114 2.03, Cl115 2.03, Cl116 2.03, Si111 2.33", "Cl115": "Si109 2.03"}, "bader_charges_e": {"O91": -1.45, "O94": -1.46, "H103": 0.6, "H106": 0.61, "Si109": 2.18, "Cl115": -0.73, "sum over the atoms from the gas": 0.0}, "hirshfeld_charges_e": {"O91": -0.31, "O94": -0.31, "H103": 0.1, "H106": 0.13, "Si109": 0.27, "Cl115": -0.02}, "gap_eV": {"r²SCAN+rVV10": 2.09, "HSE06-D3(BJ)": 3.02}, "dipole_e_Å": 0.02}, {"state": "saddle 1", "is": "a saddle", "energy_eV": 0.08, "lengths_Å": {"H106–Cl115": 2.56, "Si109–O91": 2.56, "O94–H106": 0.96, "Si109–Cl115": 2.07, "H103–O94": 2.14, "O91–H103": 0.97}, "angles_deg": {"O94–H106–Cl115": 128, "Si109–Cl115–H106": 108, "Cl115–Si109–O91": 82, "H103–O91–Si109": 84}, "stiff_vibrations_per_cm": [3650, 3888], "bonded_neighbours_Å": {"O91": "H103 0.97, Mg80 2.26, Mg79 2.30, Mg77 2.31", "O94": "H106 0.96, Mg79 2.00, Mg83 2.01, Mg82 2.03", "H103": "O91 0.97", "H106": "O94 0.96", "Si109": "Cl116 2.06, Cl114 2.06, Cl115 2.07, Si111 2.34", "Cl115": "Si109 2.07"}, "bader_charges_e": {"O91": -1.43, "O94": -1.46, "H103": 0.61, "H106": 0.63, "Si109": 2.34, "Cl115": -0.73}, "hirshfeld_charges_e": {"O91": -0.3, "O94": -0.31, "H103": 0.08, "H106": 0.12, "Si109": 0.3, "Cl115": -0.01}, "gap_eV": {"r²SCAN+rVV10": 2.98, "HSE06-D3(BJ)": 3.88}, "dipole_e_Å": -0.97}, {"state": "intermediate 1", "is": "a minimum", "energy_eV": -0.59, "lengths_Å": {"H106–Cl115": 2.27, "Si109–O91": 1.71, "O94–H106": 0.96, "Si109–Cl115": 2.29, "H103–O94": 1.98, "O91–H103": 0.98}, "other_bonds_since_the_reactants": "Mg77–O91, Mg79–O91 and Mg80–O91 parted"}, {"state": "intermediate 2", "is": "a minimum", "energy_eV": -1.13, "lengths_Å": {"H106–Cl115": 2.35, "Si109–O91": 1.68, "O94–H106": 0.96, "Si109–Cl115": 2.34, "H103–O94": 1.87, "O91–H103": 0.99}, "stiff_vibrations_per_cm": [3262, 3742], "bonded_neighbours_Å": {"O91": "H103 0.99, Si109 1.68", "O94": "H106 0.96, Mg79 1.99, Mg83 2.02, Mg82 2.05", "H103": "O91 0.99", "H106": "O94 0.96", "Si109": "O91 1.68, Cl116 2.09, Cl114 2.21, Cl115 2.34, Si111 2.37", "Cl115": "Si109 2.34"}, "bader_charges_e": {"O91": -1.53, "O94": -1.49, "H103": 0.66, "H106": 0.65, "Si109": 2.42, "Cl115": -0.74}, "hirshfeld_charges_e": {"O91": -0.22, "O94": -0.3, "H103": 0.11, "H106": 0.12, "Si109": 0.31, "Cl115": -0.18}, "gap_eV": {"r²SCAN+rVV10": 3.26, "HSE06-D3(BJ)": 3.81}, "dipole_e_Å": -1.48, "other_bonds_since_the_reactants": "Mg77–O91, Mg79–O91 and Mg80–O91 parted"}, {"state": "saddle 2", "is": "a saddle", "energy_eV": -1.03, "lengths_Å": {"H106–Cl115": 2.12, "Si109–O91": 1.64, "O94–H106": 0.99, "Si109–Cl115": 3.15, "H103–O94": 1.36, "O91–H103": 1.12}, "angles_deg": {"O94–H106–Cl115": 146, "Si109–Cl115–H106": 73, "Cl115–Si109–O91": 89, "H103–O91–Si109": 106}, "imaginary_wavenumber_per_cm": 255, "stiff_vibrations_per_cm": [1316, 1723, 3348], "bonded_neighbours_Å": {"O91": "H103 1.12, Si109 1.64, Mg80 2.39, Mg79 2.39", "O94": "H106 0.99, Mg79 2.06, Mg83 2.07, Mg82 2.15", "H103": "O91 1.12, Mg79 2.03", "H106": "O94 0.99", "Si109": "O91 1.64, Cl116 2.05, Cl114 2.09, Si111 2.36", "Cl115": "none"}, "bader_charges_e": {"O91": -1.55, "O94": -1.45, "H103": 0.63, "H106": 0.66, "Si109": 2.27, "Cl115": -0.74}, "hirshfeld_charges_e": {"O91": -0.23, "O94": -0.25, "H103": 0.1, "H106": 0.11, "Si109": 0.34, "Cl115": -0.31}, "gap_eV": {"r²SCAN+rVV10": 3.25, "HSE06-D3(BJ)": 3.74}, "dipole_e_Å": -1.53, "other_bonds_since_the_reactants": "Mg77–O91 parted"}, {"state": "intermediate 3", "is": "a minimum", "energy_eV": -1.83, "lengths_Å": {"H106–Cl115": 1.79, "Si109–O91": 1.6, "O94–H106": 1.07, "Si109–Cl115": 4.62, "H103–O94": 0.98, "O91–H103": 2.98}, "stiff_vibrations_per_cm": [1582, 2120, 3540], "bonded_neighbours_Å": {"O91": "Si109 1.60, Mg80 2.15, Mg79 2.16, Mg77 2.19", "O94": "H103 0.98, H106 1.07, Mg82 2.14, Mg79 2.26, Mg83 2.29", "H103": "O94 0.98", "H106": "O94 1.07", "Si109": "O91 1.60, Cl116 2.07, Cl114 2.09, Si111 2.38", "Cl115": "none"}, "bader_charges_e": {"O91": -1.61, "O94": -1.42, "H103": 0.65, "H106": 0.63, "Si109": 2.43, "Cl115": -0.74}, "hirshfeld_charges_e": {"O91": -0.3, "O94": -0.17, "H103": 0.13, "H106": 0.09, "Si109": 0.36, "Cl115": -0.33}, "gap_eV": {"r²SCAN+rVV10": 3.27, "HSE06-D3(BJ)": 3.85}, "dipole_e_Å": -1.45}, {"state": "saddle 3", "is": "a saddle", "energy_eV": -1.48, "lengths_Å": {"H106–Cl115": 1.29, "Si109–O91": 1.57, "O94–H106": 2.82, "Si109–Cl115": 5.24, "H103–O94": 0.96, "O91–H103": 3.01}, "angles_deg": {"O94–H106–Cl115": 139, "Si109–Cl115–H106": 15, "Cl115–Si109–O91": 103, "H103–O91–Si109": 80}, "imaginary_wavenumber_per_cm": 216, "stiff_vibrations_per_cm": [2876, 3880], "bonded_neighbours_Å": {"O91": "Si109 1.57, Mg80 2.16, Mg77 2.18, Mg79 2.20", "O94": "H103 0.96, Mg83 2.00, Mg79 2.00, Mg82 2.01", "H103": "O94 0.96", "H106": "Cl115 1.29", "Si109": "O91 1.57, Cl114 2.09, Cl116 2.10, Si111 2.37", "Cl115": "H106 1.29"}, "bader_charges_e": {"O91": -1.6, "O94": -1.47, "H103": 0.62, "H106": 0.32, "Si109": 2.5, "Cl115": -0.32}, "hirshfeld_charges_e": {"O91": -0.29, "O94": -0.32, "H103": 0.09, "H106": 0.1, "Si109": 0.37, "Cl115": -0.04}, "gap_eV": {"r²SCAN+rVV10": 3.29, "HSE06-D3(BJ)": 3.85}, "dipole_e_Å": -0.83}, {"state": "intermediate 4", "is": "a minimum", "energy_eV": -1.51, "lengths_Å": {"H106–Cl115": 1.29, "Si109–O91": 1.57, "O94–H106": 3.37, "Si109–Cl115": 5.13, "H103–O94": 0.95, "O91–H103": 3.09}}, {"state": "the path's end", "is": "a minimum", "energy_eV": -1.47, "lengths_Å": {"H106–Cl115": 1.28, "Si109–O91": 1.57, "O94–H106": 3.57, "Si109–Cl115": 5.22, "H103–O94": 0.96, "O91–H103": 3.12}, "stiff_vibrations_per_cm": [2881, 3886], "bonded_neighbours_Å": {"O91": "Si109 1.57, Mg80 2.16, Mg79 2.18, Mg77 2.20", "O94": "H103 0.96, Mg79 2.00, Mg83 2.00, Mg82 2.02", "H103": "O94 0.96", "H106": "Cl115 1.28", "Si109": "O91 1.57, Cl114 2.08, Cl116 2.10, Si111 2.37", "Cl115": "H106 1.28"}, "bader_charges_e": {"O91": -1.6, "O94": -1.47, "H103": 0.62, "H106": 0.32, "Si109": 2.53, "Cl115": -0.33}, "hirshfeld_charges_e": {"O91": -0.29, "O94": -0.32, "H103": 0.1, "H106": 0.08, "Si109": 0.38, "Cl115": -0.06}, "gap_eV": {"r²SCAN+rVV10": 3.29, "HSE06-D3(BJ)": 3.84}, "dipole_e_Å": -0.77}, {"state": "the surface after the step", "is": "a minimum", "lengths_Å": {"Si109–O91": 1.58, "H103–O94": 0.96, "O91–H103": 3.09}, "stiff_vibrations_per_cm": [3884], "bonded_neighbours_Å": {"O91": "Si109 1.58, Mg80 2.16, Mg79 2.18, Mg77 2.20", "O94": "H103 0.96, Mg79 2.00, Mg83 2.01, Mg82 2.01", "H103": "O94 0.96", "Si109": "O91 1.58, Cl114 2.09, Cl116 2.09, Si111 2.37"}, "bader_charges_e": {"O91": -1.6, "O94": -1.47, "H103": 0.63, "Si109": 2.52}, "hirshfeld_charges_e": {"O91": -0.29, "O94": -0.32, "H103": 0.11, "Si109": 0.37}, "gap_eV": {"r²SCAN+rVV10": 3.28, "HSE06-D3(BJ)": 3.83}, "band_edges_from_the_vacuum_eV": {"r²SCAN+rVV10": {"highest_filled": -5.4, "lowest_empty": -2.11}, "HSE06-D3(BJ)": {"highest_filled": -6.14, "lowest_empty": -2.31}}, "dipole_e_Å": -0.78}, {"state": "the leaving gas", "is": "a molecule of HCl", "lengths_Å": {"H106–Cl115": 1.28}, "stiff_vibrations_per_cm": [2973], "bonded_neighbours_Å": {"H106": "Cl115 1.28", "Cl115": "H106 1.28"}, "bader_charges_e": {"H106": 0.3, "Cl115": -0.3}, "hirshfeld_charges_e": {"H106": 0.11, "Cl115": -0.11}, "homo_lumo_gap_eV": {"r²SCAN+rVV10": 7.79, "HSE06-D3(BJ)": 8.31}}]}, "structures": {"about": "Positions in Å of the reacting groups and the atoms that hold them, with the vacuum along +z. The slab is periodic in its plane, so two bonded atoms may be printed a cell apart. The minima and saddles are r²SCAN+rVV10's.", "the path's start": "Mg77 1.71 5.93 12.86; Mg79 4.28 4.45 12.86; Mg80 4.28 7.41 12.86; Mg82 6.85 2.96 12.87; Mg83 6.85 5.93 12.87; O91 3.42 5.93 13.92; O94 5.99 4.45 13.93; H103 3.47 5.83 14.87; H106 5.98 4.45 14.88; Si109 3.15 6.42 17.88; Cl110 1.27 6.39 20.89; Si111 3.18 6.36 20.21; Cl112 4.10 4.67 20.83; Cl113 4.18 7.99 20.90; Cl114 2.18 8.09 17.26; Cl115 5.07 6.42 17.19; Cl116 2.20 4.76 17.18", "saddle 1": "Mg77 1.73 5.93 12.89; Mg79 4.27 4.40 12.84; Mg80 4.27 7.45 12.87; Mg82 6.85 2.96 12.86; Mg83 6.86 5.93 12.87; O91 3.50 5.94 14.36; O94 5.96 4.46 13.91; H103 4.46 5.87 14.51; H106 6.06 4.33 14.85; Si109 3.36 5.95 16.92; Cl110 1.36 5.96 19.92; Si111 3.30 5.95 19.26; Cl112 4.23 4.30 20.02; Cl113 4.23 7.61 20.01; Cl114 2.36 7.73 16.66; Cl115 5.43 5.95 16.74; Cl116 2.37 4.17 16.66", "saddle 2": "Mg77 1.63 5.93 12.80; Mg79 4.28 4.35 12.75; Mg80 4.33 7.47 12.90; Mg82 6.84 2.98 12.88; Mg83 6.88 5.96 12.83; O91 3.89 5.83 14.58; O94 5.91 4.56 13.99; H103 4.88 5.34 14.42; H106 6.33 4.58 14.88; Si109 3.66 5.89 16.21; Cl110 2.97 9.13 17.33; Si111 4.51 7.73 17.42; Cl112 4.69 7.14 19.35; Cl113 6.11 8.93 16.93; Cl114 1.63 6.07 16.64; Cl115 6.79 5.76 16.57; Cl116 4.03 4.05 17.03", "saddle 3": "Mg77 1.68 5.93 12.86; Mg79 4.29 4.43 12.85; Mg80 4.29 7.44 12.89; Mg82 6.86 2.96 12.86; Mg83 6.86 5.92 12.89; O91 3.42 5.95 14.19; O94 5.99 4.44 13.91; H103 5.82 4.27 14.83; H106 7.18 4.87 16.43; Si109 3.40 6.05 15.76; Cl110 2.77 9.48 17.05; Si111 4.04 7.86 17.15; Cl112 3.91 7.18 19.07; Cl113 5.96 8.59 16.96; Cl114 1.53 5.82 16.66; Cl115 8.26 4.56 17.07; Cl116 4.50 4.53 16.71", "the path's end": "Mg77 1.69 5.93 12.87; Mg79 4.29 4.42 12.86; Mg80 4.30 7.43 12.89; Mg82 6.85 2.96 12.86; Mg83 6.86 5.92 12.87; O91 3.44 5.94 14.19; O94 5.99 4.45 13.91; H103 6.02 4.31 14.86; H106 7.10 4.48 17.30; Si109 3.52 5.98 15.76; Cl110 4.62 9.43 16.93; Si111 4.83 7.40 17.13; Cl112 4.32 6.98 19.06; Cl113 6.87 7.02 17.03; Cl114 1.68 6.25 16.71; Cl115 7.76 3.37 17.33; Cl116 4.22 4.23 16.67"}, "run_times": ["search for the step's paths with the learned potential PET-MAD and D3(BJ) (116 atoms): 8,795 s on 16 vCPUs (AMD EPYC).", "first guesses at the step's saddles with the learned potential PET-MAD and D3(BJ) (116 atoms): 375 s on 16 vCPUs (AMD EPYC).", "searches for saddles and their ends with a learned potential, and not DFT, 3 runs (116 atoms): 9 to 351 s each on one shared H100.", "turning groups about their bonds, with no energies: 3 s on 4 vCPUs (Intel Xeon).", "relaxations with a learned potential, and not DFT, 2 runs (114 to 116 atoms): 21 to 25 s each on one shared H100.", "checks of the proposed structures with the learned potential PET-MAD and D3(BJ), 2 runs (116 atoms): 25 to 246 s each on 8 vCPUs (AMD EPYC).", "r²SCAN+rVV10 relaxation in VASP, with the learned potential PET-MAD choosing the steps, 10 runs (108 to 116 atoms): 163 to 871 s each on 32 vCPUs (AMD EPYC, Intel Xeon).", "r²SCAN+rVV10 single point in VASP, after a rough start in RPBE, 19 runs (108 to 116 atoms): 186 to 327 s each on 32 vCPUs (AMD EPYC, Intel Xeon).", "r²SCAN+rVV10 relaxation of a molecule in VASP, with the learned potential PET-MAD choosing the steps, 2 runs (2 to 8 atoms): 71 to 668 s each on 8 vCPUs (AMD EPYC).", "r²SCAN+rVV10 single point of a molecule in VASP, after a rough start in RPBE, 2 runs (2 to 8 atoms): 98 to 175 s each on 8 vCPUs (AMD EPYC).", "r²SCAN+rVV10 search for saddles and their ends in VASP, with the learned potential PET-MAD choosing the steps (116 atoms): 13,140 s on 32 vCPUs (Intel Xeon).", "search for the lowest product with the learned potential PET-MAD and D3(BJ) (116 atoms): 204 s on 16 vCPUs (Intel Xeon).", "relaxations with the learned potential PET-MAD and D3(BJ) (114 atoms): 112 s on 16 vCPUs (Intel Xeon).", "rev-vdW-DF2 single point of a molecule in VASP, after a rough start in RPBE, 2 runs (2 to 8 atoms): 35 to 82 s each on 8 vCPUs (AMD EPYC).", "RPBE single point of a molecule in VASP, after a rough start in RPBE, 2 runs (2 to 8 atoms): 18 to 45 s each on 8 vCPUs (AMD EPYC).", "HSE06-D3(BJ) single point of a molecule in VASP, after a rough start in RPBE, 2 runs (2 to 8 atoms): 23 to 70 s each on 8 vCPUs (AMD EPYC).", "rev-vdW-DF2 single point in VASP, after a rough start in RPBE, 9 runs (108 to 116 atoms): 110 to 188 s each on 16 vCPUs (AMD EPYC, Intel Xeon).", "RPBE single point in VASP, after a rough start in RPBE, 9 runs (108 to 116 atoms): 103 to 208 s each on 16 vCPUs (AMD EPYC, Intel Xeon).", "HSE06-D3(BJ) single point in VASP, after a rough start in RPBE, 9 runs (108 to 116 atoms): 199 to 343 s each on 32 vCPUs (AMD EPYC, Intel Xeon).", "r²SCAN+rVV10 force constants by finite differences in VASP, 9 runs (108 to 116 atoms): 2,595 to 6,979 s each on 32 vCPUs (AMD EPYC, Intel Xeon).", "r²SCAN+rVV10 force constants by finite differences in VASP, 2 runs (2 to 8 atoms): 260 to 2,089 s each on 8 vCPUs (AMD EPYC)."]}